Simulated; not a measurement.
{"formula": "Tl3VS4", "space_group": "I-43m", "property": "relaxed structure and ground state", "method": {"name": "AM05", "program": "VASP 6.6.1", "in_general": "The crystal is relaxed with density functional theory in VASP, a plane-wave PAW code, using AM05, a GGA functional, with spin. DFT starts from a learned potential's guess (PET-MAD or PET-OMat) where that lies near the starting structure, and from the starting structure too where the guess goes far. A few collinear magnetic orders are tried wherever a moment survives, and the relaxation keeps the starting symmetry unless such an order lowers it. All this is at 0 K, for perfectly ordered crystals, without zero-point energy, spin–orbit coupling, a Hubbard U or long-range dispersion forces. VASP gives the energies, forces and stresses, and our own optimiser moves the atoms and the cell, with the stress corrected for the finite cutoff.", "caveats": ["Spin–orbit coupling, which is left out, may narrow this gap. In our tests on 202 insulators with thallium, pooled over methods from PBE and r²SCAN to hybrids and G₀W₀, it took 0.15 eV off the gap in the median, and up to 1.0."]}, "structure": {"cell": {"a": 7.526}, "sites": [["Tl", "6b", 0, 0.5, 0.5], ["V", "2a", 0, 0, 0], ["S", "8c", 0.1647, 0.1647, 0.1647]], "relaxed_in": "AM05", "starting_structure": "a measured one from the Crystallography Open Database", "before_relaxation": {"space_group": "I-43m", "cell": {"a": 7.504}, "sites": [["Tl", "6b", 0, 0.5, 0.5], ["V", "2a", 0, 0, 0], ["S", "8c", 0.167, 0.167, 0.167]]}}, "values": {"volume_Å3_per_atom": 26.64, "density_g_per_cm3": 6.17, "band_gap_eV": 1.94, "least_direct_gap_eV": 1.94, "magnetic_order": "none"}, "measured": ["Measured at an unlisted temperature: a = 7.504 Å (Comptes Rendus Hebdomadaires des Seances de l'Academie des Sciences, Serie C, Sciences Chimiques 287, 47, 1978; COD 1530958). The relaxed volume is 0.9% larger. In the measured cell, the relaxed fractional coordinates put every atom within 0.03 Å of its measured place."], "notes_on_the_results": {"notes": ["Relaxed Tl₃VS₄: space group I-43m, 8 atoms in the primitive cell, 26.64 Å³ per atom, 6.17 g/cm³", "Neighbours: Tl has 4 S at 3.07 Å, 4 Tl at 3.76 Å and 2 V at 3.76 Å. V has 4 S at 2.15 Å [VS₄ tetrahedron]. S has 1 V at 2.15 Å and 3 Tl at 3.07 Å.", "Elemental S couldn't be calculated in AM05, so there is no formation energy.", "Magnetism: no moments survive from a start with parallel spins.", "Band gap (AM05): 1.94 eV, direct, at N. Spin–orbit coupling, which is left out, may narrow this gap. In our tests on 202 insulators with thallium, pooled over methods from PBE and r²SCAN to hybrids and G₀W₀, it took 0.15 eV off the gap in the median, and up to 1.0."]}, "run_times": {"this_calculation": ["VASP, AM05 single point (8 atoms, 3×3×3 k-mesh, spin-polarised, light settings): 21 s on 16 vCPUs (Intel Xeon).", "The learned potential PET-OMat, finite-difference Hessian to precondition DFT's relaxation, 2 runs (8 atoms): 13 s each on 4 vCPUs (AMD EPYC).", "VASP, AM05 relaxation, 2 runs (8 atoms): 64 s (5×5×5 k-mesh, 3 steps) and 66 s (3×3×3 k-mesh, 4 steps) on 16 vCPUs (AMD EPYC).", "VASP, AM05 single point with band energies (8 atoms, 4×4×4 k-mesh, bands at 50 k-points): 74 s on 16 vCPUs (AMD EPYC).", "Together these used 62 vCPU-minutes."]}}